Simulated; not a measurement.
{"formula": "ScOs3B4", "space_group": "Cmcm", "property": "orbital make-up of the electronic states", "method": {"name": "r²SCAN, with Löwdin's projections of the states", "program": "our DFT code", "known_error": "In our tests on 61 crystals, our DFT code and VASP agreed within 0.05 eV on a centre and 1 point on a share nine times in ten, but another choice of orbitals often changes a share by 10 to 60% of itself, and typically moves a centre by 0.1 eV, or by 0.3 for an early metal's d and 0.7 for a metal's p."}, "notes": ["Our DFT code projects the states on free atoms' orbitals, made orthogonal by Löwdin's method, and our own script averages over energy, so counts and shares are approximate.", "A shell's centre is the mean energy of the middle 80% of its filled states, over all its element's atoms, and its marks are the means around their 10% and 90% points. Its count includes its share of the bonds, so a formally empty shell has one too.", "Energies are from the Fermi level, and states are counted down to −12 eV, or −17 for Sc 3d and B 2p. A shell may have gaps between its marks, so its centre is a mean and needn't be a level. Weight in a distant band can pull a mark far out, and the centre too.", "Densities of states are of both spins, and are converged to about 5%, except beside narrow peaks and in dips. Those at the Fermi level are averaged over about 0.1 eV, so beside a steep edge they take in its tail.", "The rest of the states lies in shells that aren't named, such as most elements' outer s, or in no orbital, as between the atoms. Most metals' empty p shells aren't projected on, so their neighbours' counts and shares take in part of that weight.", "The d shell of Sc is wide enough to take in part of the neighbours' states, so its weight in the filled states and at the Fermi level can be too high.", "These states are calculated without spin–orbit coupling, which would split Os 5d."], "values": {"filled_shells": {"Sc 3d": {"electrons_per_atom": 1.8, "centre_eV": -3.17, "lower_mark_eV": -7.3, "upper_mark_eV": -1.0}, "Os 5d": {"electrons_per_atom": 6.8, "centre_eV": -4.04, "lower_mark_eV": -7.8, "upper_mark_eV": -1.3}, "B 2p": {"electrons_per_atom": 2.5, "centre_eV": -5.14, "lower_mark_eV": -9.6, "upper_mark_eV": -1.8}}, "states_at_the_fermi_level_per_eV_per_atom": 0.2, "mean_states_per_eV_per_atom_in_ranges_from_the_fermi_level": {"−1.5 to 0 eV": 0.31, "−0.3 to 0 eV": 0.19, "0 to 0.3 eV": 0.16, "0 to 1.5 eV": 0.26}, "shares_at_the_fermi_level_percent": {"Os 5d": 77, "B 2p": 13, "Sc 3d": 5, "the rest": 5}, "states_at_the_fermi_level_per_eV_per_atom_of_its_element": {"Sc 3d": 0.076, "Os 5d": 0.4, "B 2p": 0.052}}, "structure": {"cell": {"a": 2.947, "b": 11.804, "c": 9.816}, "sites": [["Sc", "4a", 0, 0, 0], ["Os", "4c", 0, 0.4887, 0.25], ["Os", "8f", 0, 0.2986, 0.6083], ["B", "4c", 0, 0.1288, 0.25], ["B", "4c", 0, 0.8503, 0.25], ["B", "8f", 0, 0.3433, 0.1084]], "relaxed_in": "r²SCAN", "starting_structure": "a measured one from the Crystallography Open Database"}, "ground_state": {"method": "r²SCAN", "program": "our DFT code", "energy_above_hull_meV_per_atom": 27, "magnetic_order": "none"}, "notes_on_the_results": {"notes": ["Within 1.5 eV of the Fermi level the density of states, per eV and atom and averaged over about 0.1 eV, is highest (0.67) at the upper end of that range. Within 1.5 eV of the Fermi level it is lowest (0.072) at +0.50 eV."]}, "run_times": {"this_property": ["Our DFT code, r²SCAN single point with density of states (16 atoms, 576 k-points, 3,703-point k-mesh for the density of states): 40 s on 16 vCPUs (AMD EPYC)."]}}